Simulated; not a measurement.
{"formula": "Rb4ZrO4", "space_group": "P-1", "property": "Bader charges", "method": {"name": "r²SCAN, with Bader's analysis of the density", "program": "our DFT code", "known_error": "In our tests on over 100 crystals, our DFT code's and VASP's mean charges of an element differed by 0.01 e in the median, and by about 0.3 e at most, in perchlorates, where our DFT code's match a calculation with all the electrons."}, "notes": ["A Bader charge is not an oxidation state: in a salt it's usually smaller, and in an alloy it also counts how the atoms share the space.", "Our own script averages the atoms' charges, and gives any maximum of the density on a bond between two like atoms of a non-metal or metalloid to those atoms.", "The remaining notes are on the crystal's structure and ground state.", "The gap in r²SCAN is typically 20 to 30% too narrow, by our tests."], "values": {"mean_charges_e": {"Rb": 0.82, "Zr": 2.39, "O": -1.42}, "mean_basin_volumes_Å3": {"Rb": 27.1, "Zr": 13.4, "O": 20.7}}, "structure": {"cell": {"a": 6.835, "b": 6.843, "c": 10.19, "alpha": 71.73, "beta": 79.39, "gamma": 66.5}, "sites": [["Rb", "2i", 0.2163, 0.4638, 0.1201], ["Rb", "2i", 0.2369, 0.2612, 0.5294], ["Rb", "2i", 0.2604, 0.9093, 0.3339], ["Rb", "2i", 0.2757, 0.0106, 0.9421], ["Zr", "2i", 0.2774, 0.6547, 0.7458], ["O", "2i", 0.0445, 0.7937, 0.8725], ["O", "2i", 0.1383, 0.6607, 0.59], ["O", "2i", 0.4492, 0.3523, 0.8517], ["O", "2i", 0.4619, 0.8332, 0.6903]], "relaxed_in": "r²SCAN", "starting_structure": "a calculated one from the Open Quantum Materials Database"}, "ground_state": {"method": "r²SCAN", "program": "our DFT code", "energy_above_hull_meV_per_atom": 0, "magnetic_order": "none"}, "run_times": {"this_property": ["Our DFT code, r²SCAN single point with Bader charges (18 atoms, 120 k-points): 23 s on 16 vCPUs (Intel Xeon)."]}}